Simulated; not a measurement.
{"formula": "La2PdGa2", "space_group": "C2/m", "property": "electric field gradients and quadrupole couplings", "method": {"name": "r²SCAN", "program": "our DFT code", "known_error": "In our tests on 74 crystals, 83 quadrupole couplings of various elements lay typically 10% from the measured ones, and within 25% four times in five, though small ones can be far off."}, "notes": ["The gradients are for atoms at rest. Vzz is the tensor's principal value of largest size. A coupling is the size of eQVzz/h, for the isotope's tabulated quadrupole moment Q (Stone, IAEA, INDC(NDS)-0833, 2021). A site's number counts its element's sites in the structure's order.", "The gradient at Pd is what is left of large parts that cancel. In our repeats of gradients over 0.3 × 10²¹ V/m² that passed our other checks, our DFT code's and VASP's sizes differed by over a quarter at 3 of 36 sites of Pd and 12 of 55 of Pt."], "caution": "Some of these results are doubtful; see the notes after them.", "values": {"sites": {"La1": {"Vzz_1e21_V_per_m2": 5.98, "asymmetry": 0.12, "isotope": "139La", "quadrupole_coupling_size_MHz": 29.8, "highest_NQR_line_MHz": 6.37}, "La2": {"Vzz_1e21_V_per_m2": 5.36, "asymmetry": 0.6, "isotope": "139La", "quadrupole_coupling_size_MHz": 26.7, "highest_NQR_line_MHz": 5.5}, "Pd": {"Vzz_1e21_V_per_m2": 15.2, "asymmetry": 0.17, "isotope": "105Pd", "quadrupole_coupling_size_MHz": 243, "highest_NQR_line_MHz": 72.5}, "Ga1": {"Vzz_1e21_V_per_m2": 6.37, "asymmetry": 0.27, "Vzz_axis": "at 89° to its shortest bond (to Ga)", "isotope": "69Ga", "quadrupole_coupling_size_MHz": 26.4, "highest_NQR_line_MHz": 13.3}, "Ga2": {"Vzz_1e21_V_per_m2": 0.38, "asymmetry": 0.9, "Vzz_axis": "along c (towards a neighbouring Ga)", "isotope": "69Ga", "quadrupole_coupling_size_MHz": 1.56, "highest_NQR_line_MHz": 0.88}}}, "structure": {"cell": {"a": 11.083, "b": 4.501, "c": 11.585, "beta": 119.78}, "sites": [["La", "4i", 0.0509, 0, 0.3459], ["La", "4i", 0.2023, 0, 0.1157], ["Pd", "4i", 0.2543, 0, 0.6752], ["Ga", "4i", 0.3734, 0, 0.4261], ["Ga", "4i", 0.4892, 0, 0.1075]], "relaxed_in": "r²SCAN", "starting_structure": "a calculated one from the Alexandria database"}, "ground_state": {"method": "r²SCAN", "program": "our DFT code", "energy_above_hull_meV_per_atom": 49, "magnetic_order": "none"}, "notes_on_the_results": {"notes": ["By Löwdin's projections, Ga1's p orbital along the axis of Vzz holds 0.74 electrons, and the two across it 0.82 each on average; Ga2's p orbital along the axis of Vzz holds 0.77 electrons, and the two across it 0.82 each on average. These counts move charge from anions to cations, so they compare only between sites with like neighbours, and to about 0.03 electron. In our tests an imbalance of under 0.2 electron followed the gradient poorly.", "At La1, La2 and Pd, a coarser mesh of k-points may change the gradient by up to a quarter, or by 0.04 × 10²¹ V/m² where it is small.", "Where the asymmetry is near 1, Vzz's sign and axis say little.", "The remaining notes are on the crystal's structure and ground state.", "Another structure of this formula, one from Alexandria in space group C2/m too but with its atoms arranged differently, lies 29 meV per atom below the crystal."]}, "run_times": {"this_property": ["Our DFT code, r²SCAN single point with electric field gradients, 2 runs (10 atoms): 20 s (980 k-points) and 32 s (1,620 k-points) on 16 vCPUs (AMD EPYC).", "Our DFT code, r²SCAN single point (10 atoms, 450 k-points): 26 s on 16 vCPUs (AMD EPYC).", "Together these used 21 vCPU-minutes."]}}